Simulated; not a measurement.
{"material": "amorphous Si₂₇Te₇₃", "family": "selector and phase-change alloys", "design": {"base": "Te", "second": "Si", "second_percent": 27, "third": null, "third_percent": 0, "fourth": null, "fourth_percent": 0}, "nominal_atomic_percent": {"Si": 27.0, "Te": 73.0}, "method": "A learned potential (a NEP) cooled 6 melts of about 100 atoms (starting temperature 1200 K) at 0.7 K/ps, under 0.3 GPa, and another, PET-MAD, annealed them. r²SCAN+rVV10 then relaxed each glass's atoms and volume at 0 K. The melts were cooled under a load, which was chosen to bring six trial glasses near their measured densities. So fast a quench leaves more disorder than a real glass has, and the composition may really crystallise or unmix. VASP then calculated the cells in r²SCAN+rVV10 at one k-point, without spin. A cell counts as relaxed if no force is over 0.15 eV/Å. A learned potential proposes how the ions follow a strain or a field, and directions in which it slides are pinned. That can leave one cell's modulus a fifth too high. The moduli are Voigt's averages, an upper bound. Neighbours are counted within 0.4 Å of the sum of their covalent radii but not across four-membered rings, and their means are over the atoms. The mean bond length averages each kind of bond's median. The formation energy is from the elements' crystals and molecules, whose runs had their own cutoff and k-meshes, with no correction. The electrons' responses are plain r²SCAN's. The spectrum is of independent electrons on a finer mesh, with the empty bands raised by HSE06's shift. Tauc's line is fitted where α is 100,000 to 400,000 per cm. The index is at 1550 nm, from that spectrum alone. The index leaves out the defects' absorption, below the Tauc gap or under 0.25 eV in r²SCAN. A nearly gapless cell's index can be a fifth from the others'.", "check_against_measurements": {"summary": "Against measurements on chalcogenide films and glasses, this method's mean error, and its root-mean-square error in a change, were: density 3% low and 4% (32 cases, and 1 with no value); Young's modulus 14% low and 20% (32 cases); index 7% high and 11% (18 cases); dielectric constant κ 4% high and 24% (8 cases, and 2 with no value); Tauc gap 22% low and 29% (27 cases). Over amorphous materials of all sorts, they were 1% high and 2% for 50 bond lengths, and 1% high and 13% for 53 coordination numbers. Between like materials the Tauc gap did no better than predicting no change. There were too few cases to judge dielectric constant κ. No formation energy or thermal conductivity was compared.", "properties": {"density": {"bar": "met", "least_change_taken_as_resolved": "10%"}, "Young's modulus": {"bar": "missed, with an error in a change of 20%, against a bar of 13% and 44% for predicting no change", "least_change_taken_as_resolved": "22%"}, "refractive index": {"bar": "missed, with an error in a change of 11%, against a bar of 3.5% and 22% for predicting no change", "least_change_taken_as_resolved": "13%"}, "mean bond length": {"bar": "missed, with an error in a change of 2.7% among films, against a bar of 2% and 22% for predicting no change", "least_change_taken_as_resolved": "4%"}, "mean coordination number": {"bar": "missed, with an error in a change of 13% (15% among films), against a bar of 10% and 69% for predicting no change", "least_change_taken_as_resolved": "17%"}}, "failed": {"Tauc gap, between like materials": "an error in a change of 29%, against a bar of 9% and 24% for predicting no change"}}, "remarks": ["Tauc's line is fitted to the cells' mean r²SCAN spectrum of independent electrons, raised by that much, where α is 100,000 to 400,000 cm⁻¹."], "density_g_per_cm3": {"mean": 4.573, "standard_error": 0.031, "cells": 6}, "youngs_modulus_gpa": {"mean": 15.641, "standard_error": 0.865, "cells": 6}, "refractive_index": {"mean": 3.111, "standard_error": 0.058, "cells": 4}, "tauc_gap_ev": {"mean": 1.075, "standard_error": 0.029, "cells": 4}, "mean_coordination": {"mean": 2.577, "standard_error": 0.013, "cells": 6}, "mean_bond_length_angstrom": {"mean": 2.579, "standard_error": 0.005, "cells": 6}, "formation_energy_ev_per_atom": {"mean": 0.032, "standard_error": 0.002, "cells": 6}, "reuss_lower_bound_on_youngs_modulus_gpa": 13.668, "neighbours": {"Si": {"Si": {"number": 0.42, "median_distance_angstrom": 2.352}, "Te": {"number": 3.58, "median_distance_angstrom": 2.533}}, "Te": {"Si": {"number": 1.324, "median_distance_angstrom": 2.533}, "Te": {"number": 0.726, "median_distance_angstrom": 2.794}}}, "spectrum": {"note": "Near and below the gap it includes the defect states that so fast a quench leaves.", "photon_energy_ev": [0.1, 0.6, 1.1, 1.6, 2.1, 2.6, 3.1, 3.6, 4.1], "epsilon_2": [0.0, 4.474, 1.216, 2.738, 6.149, 8.664, 9.031, 8.353, 8.284]}, "notes_on_the_results": {"remarks": ["Cell 1 gave no response to a field. Its gap in r²SCAN is under 0.25 eV, which is too narrow for a finite field.", "Cell 3 gave no response to a field. Its gap in r²SCAN is under 0.25 eV, which is too narrow for a finite field.", "Cell 4 gave no response to a field. Its Born charges missed their sum rule by over 0.1 e an atom, as a stalled run's can, and it is left out.", "HSE06's highest filled and lowest empty levels at Γ, which may be a defect's, lie 0.16, 1.32, 0.16, 0.80 eV apart in the cells. It puts the six levels on each side of the gap 0.38 eV further apart, on average, than r²SCAN does.", "The cells' own indices are 3.115, 2.958, 3.121, 3.244, and those cells' mean density is 4.565 g/cm³."]}, "run_times": ["melt and quench on a learned NEP in LAMMPS, and an anneal on PET-MAD-S 1.6, 6 runs (100 atoms): 823 to 948 s each on 4 vCPUs (AMD EPYC).", "r²SCAN+rVV10 relaxation in VASP, 6 runs (100 atoms): 838 to 2,478 s each on 16 vCPUs (AMD EPYC, Intel Xeon).", "r²SCAN response to a field in VASP, with no result, 2 runs: 118 to 136 s each on 16 vCPUs (AMD EPYC).", "r²SCAN+rVV10 elastic constants in VASP, 6 runs (100 atoms): 855 to 1,557 s each on 16 vCPUs (AMD EPYC, Intel Xeon).", "HSE06 levels in VASP, 4 runs (100 atoms): 209 to 2,156 s each on 16 vCPUs (AMD EPYC).", "r²SCAN optical spectrum in VASP, 4 runs (100 atoms): 556 to 1,033 s each on 16 vCPUs (AMD EPYC, Intel Xeon).", "r²SCAN response to a field in VASP, 2 runs (100 atoms): 2,462 to 8,474 s each on 16 vCPUs (AMD EPYC).", "r²SCAN+rVV10 force constants in VASP (100 atoms): 828 s on 16 vCPUs (AMD EPYC)."]}